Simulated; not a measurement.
{"step": "SiH3N(CH3)2* → SiH2N(CH3)2* + H*", "covered_by": "iPr-amd*, 2 in the cell, or 1.3 a nm²", "abbreviations": {"iPr-amd": "N,N'-diisopropylacetamidinate, C8H17N2"}, "face": "CoSi(100)", "about": "Part of a network of reactions for the thermal atomic layer deposition of CoSi on itself. The slab was cut from the crystal at rev-vdW-DF2's lattice (a = 4.419 Å), and is 7.5 Å thick, with its lowest 50% of atoms held and Co and Si outermost. In rev-vdW-DF2 it had the lowest surface energy, by only 1 to 3%, of 29 endings of 6 low-index faces that aren't polar, each in its smallest cell, at chemical potentials midway between those of the film's equilibria with its two neighbouring solids. In rev-vdW-DF2's tests of this slab with Cl, CO and an adatom, a finer k-mesh than the energies' moved an energy of adsorption by up to 0.008 eV (0.5%), a wider cell (where the site was the same) by 0.005 eV (0.3%), and more held layers by 0.01 eV (0.7%), where the percentages are of those energies' mean size. The clean slab has no moment in rev-vdW-DF2, but r²SCAN+rVV10 has a magnetic state that is 20 meV an atom lower, which isn't used.", "method": "Plane-wave PAW DFT in our DFT code. rev-vdW-DF2 made the structures and vibrations, from starts that learned potentials proposed, and r²SCAN+rVV10, optB88-vdW and RPBE are single points on those structures. optB88-vdW is close kin to rev-vdW-DF2, so their agreement shows little. RPBE has no dispersion, so it binds large fragments too weakly, to the slab and to each other. A star marks what is adsorbed. Energies are electronic, with no zero-point energy unless they say so. PET-MAD ran with D3 dispersion. The slab is Co64Si64, with its lowest 64 atoms held, in a cell of 1.56 nm² by 25 Å, with a dipole correction. Its k-mesh is 2×2 shifted for structures and 2×2 shifted for energies, which are extrapolated from a Gaussian smearing of 0.2 eV. Each energy had a search for lower electronic states. rev-vdW-DF2's also tested for a magnet, and the other methods have spin only where it found one. In a bond or a structure the slab's atoms are marked (s) and the layer's (l), and z is from the slab's highest atom under the layer alone. Atoms count as bonded within 1.22 times the sum of their covalent radii plus 0.1 Å, and hollows of different stacking aren't told apart. Wavenumbers are with the slab held still, so by the reduced mass the stretch of a bond to one of its atoms is too low, by up to about half where that atom is much the lighter. The layer is held still too, so the stretch of a heavy atom's bond to one of its light atoms can be several times too low. The layer's copies are spectators, and whatever the equation names is added to them. Every structure has that same count, which stay whole on the slab but are arranged anew, and its energy is taken against the layer alone, as its own search arranged it, which needn't be the lowest way. What is added can squeeze the spectators into the rest of a small cell, which can cost more than on a wide face at this coverage. Only a metal atom that is added, bare or in a complex, may bond to spectators, and not if one of its ligands is their like. Any other bond to one counts as another species, and so as another step. Whether such a layer would form, or last at a process's temperature, isn't tested here. Each reactant and product is at its lowest found, in a cell of its own with the whole layer. But SiH3N(CH3)2* was sought by landing the free molecule, so a lower form may lie behind a barrier. A path may pass through such a form, and the values still count from the given one.", "the_layer_alone_in_rev-vdW-DF2": {"copies_by_their_bonds": {"N to 1 Co; N to 1 Si": 2}}, "search": "The learned potential PET-MAD began 18 scans and 40 guesses with the bonds half made, tried tops in 64 further arrangements of the spectators, and refined the lowest. DFT tried 3 of its lowest paths, and a lower one may exist. Moves between sites, of the spectators too, are taken to be faster than the step.", "known_errors": ["Against 15 barriers of small molecules on Ru, Rh, Ir and NiAl, derived from measurements (three are those of functionals that match molecular beams, one of them RPBE), the mean absolute error was 0.41 eV (46% of the mean size) in rev-vdW-DF2, 0.50 (55%) in r²SCAN+rVV10, 0.35 (39%) in optB88-vdW and 0.16 (18%) in RPBE. On average rev-vdW-DF2 put the 7 from the gas 0.56 eV (77%) too low, the 5 splittings on the surface 0.29 eV (31%) too low and the 3 recombinations 0.28 eV (22%) too high. In rev-vdW-DF2, 29 differences between them of over 0.2 eV (0.87 on average) were 58% off, and 86% had the right sign. So rev-vdW-DF2 missed our pass mark (0.2 eV and 25%, with differences under 50% off and 85% right in sign). RPBE met it. Trends between faces are barely tested. No measured case had a halogen, a precursor or a large ligand, or was on Mo or a silicide.", "That check is of clean faces. Among spectators only two values were checked, water's binding among O on Ru and CO's barrier to burning among O on Rh (with 0.44 of a layer, against the measured 0.5), and the mean absolute error was 0.18 eV (20% of the mean size) in rev-vdW-DF2, 0.33 (37%) in r²SCAN+rVV10, 0.18 (21%) in optB88-vdW and 0.27 (30%) in RPBE. These are too few for a pass.", "A lower arrangement may exist. A fragment that is no step's reactant has seldom had such a start.", "Of 161 random states and tops on covered faces, a search twice as long from another seed found one lower by over 0.1 eV for 29 (18%), by 1.12 eV at most, and only a higher one for 25. It found one for 1 of the 2 that had none.", "In 14 random cases with no spin in the narrower cells, VASP's r²SCAN+rVV10 gave the saddles' heights over their two ends within 0.008 eV of this program's on average (1.0% of their mean size), and 0.04 eV at worst."], "outcome": "The top is a saddle that was converged on DFT's forces, with a negative curvature along its mode. DFT relaxations from its two sides gave the structures before and after it. Those could stop at 0.05 eV/Å, so either may be a shelf and no true minimum.", "top_above_the_reactants_eV": {"covered": {"rev-vdW-DF2": 0.06, "r²SCAN+rVV10": 0.08, "optB88-vdW": 0.08, "RPBE": 0.07, "range": "0.02 eV, of values near zero (0.02 eV without RPBE)"}, "clean": {"rev-vdW-DF2": 0.07, "r²SCAN+rVV10": 0.09, "optB88-vdW": 0.09, "RPBE": 0.08}}, "top_above_the_free_molecule_eV": {"covered": {"rev-vdW-DF2": -1.15, "r²SCAN+rVV10": -1.36, "optB88-vdW": -1.12, "RPBE": 0.75, "range": "2.11 eV, 193% of their mean size (0.24 eV without RPBE)", "signs": "differ, but only by RPBE's"}, "clean": {"rev-vdW-DF2": -1.98, "r²SCAN+rVV10": -2.25, "optB88-vdW": -1.88, "RPBE": -0.73}}, "rise_of_the_top_from_the_clean_face_eV": {"rev-vdW-DF2": 0.82, "r²SCAN+rVV10": 0.89, "optB88-vdW": 0.76, "RPBE": 1.47, "range": "0.71 eV, 72% of their mean size (0.13 eV without RPBE)", "signs": "agree"}, "entrance": "PET-MAD pressed the molecule through the layer onto the slab and lifted it off in several ways, and DFT relaxed only the highest point of the lowest one or two, with the height of its centre held and springs that keep its bonds from stretching far, which can raise it. A point whose layer then moved by over 0.8 Å is passed over, so the easiest way in may be lower. It lay 4.2 Å from the slab, and at -0.28 eV against the free molecule in rev-vdW-DF2. So no clear barrier over the gas was seen, but the potential may hide one further in. The layer moved by up to 0.4 Å in that relaxation, so a point further in may lie higher.", "rates": {"about": "By transition-state theory, at kT/h over the highest in free energy of the top and the two sides, with no tunnelling, diffusion or count of equivalent paths. Where two fragments meet, a constant is per site, and is to be multiplied by both coverages. The adsorbate's atoms vibrate harmonically on a rigid slab, with imaginary modes and those under 50 cm⁻¹ raised to that, which understates the entropy of what is loosely bound. They leave out the layer's own vibrations and the entropy of its arrangements. The products apart have no energy here, so no rise to them is counted.", "°C": [200, 300, 400], "forward": {"rev-vdW-DF2_zero_point_change_to_the_top_eV": -0.06, "rev-vdW-DF2_prefactor_over_the_top_at_300_°C_per_s": "8.5e+12", "log10_rate_constant_per_s": {"rev-vdW-DF2": [12.8, 12.9, 12.9], "r²SCAN+rVV10": [12.6, 12.7, 12.8], "optB88-vdW": [12.6, 12.7, 12.8], "RPBE": [12.7, 12.8, 12.8], "range": [0.2, 0.2, 0.1], "range_without_RPBE": [0.2, 0.2, 0.1]}}, "from_the_gas": {"about": "Of an ideal gas that is trapped at every collision, and then either leaves or takes this step, on 15 sites a nm². It assumes a free way to where the path begins, which may be a ready hole in the layer, so the real chance may be orders of magnitude lower.", "collisions_per_site_and_s_at_10_Pa": [9300.0, 8500.0, 7800.0], "log10_chance_per_collision_if_the_way_in_is_free": {"rev-vdW-DF2": [0.0, 0.0, 0.0], "r²SCAN+rVV10": [0.0, 0.0, 0.0], "optB88-vdW": [0.0, 0.0, 0.0], "RPBE": [-13.6, -12.2, -11.1], "range": [13.6, 12.2, 11.1], "range_without_RPBE": [0.0, 0.0, 0.0]}}}, "in_rev-vdW-DF2": {"apart": {"SiH3N(CH3)2*": "N to 1 Si; Si to 1 Co and 1 Si; H to 1 Co", "H*": "H to 1 Co and 1 Si"}, "along_the_path": {"before": {"eV_against_the_top_on_the_structures_mesh": -0.06, "parting_Si10–H11_Å": 1.81, "bonded": "N to 1 Si; Si to 1 Co and 1 Si; H to 1 Co"}, "top": {"eV_against_the_top_on_the_structures_mesh": 0.0, "parting_Si10–H11_Å": 2.22, "bonded": "N to 1 Si; Si to 1 Co and 1 Si; H to 1 Co"}, "after": {"eV_against_the_top_on_the_structures_mesh": -0.05, "parting_Si10–H11_Å": 2.6, "bonded": "N to 1 Si; Si to 1 Co and 1 Si; H to 2 Co"}}, "at_the_top": {"bonds_to_the_slab_Å": {"N5–Si(s)": [2.01], "Si10–Co(s)": [2.19], "Si10–Si(s)": [2.78], "H11–Co(s)": [1.52]}, "own_bonds_Å": {"C1–N5": 1.48, "N5–C6": 1.48, "N5–Si10": 1.89, "Si10–H12": 1.51, "Si10–H13": 1.51}, "bader_charge_e": -0.26, "bader_charges_e": {"C1": 0.28, "N5": -1.48, "C6": 0.29, "Si10": 2.05}, "work_function_eV": {"the_layer_alone": 3.44, "with_it": 3.27}, "wavenumbers_cm-1": "442i 69 90 123 193 219 237 270 304 319 337 362 447 493 546 712 813 894 926 1019 1073 1116 1143 1210 1374 1404 1412 1419 1431 1437 1791 2032 2055 2889 2903 2955 2977 3002 3004", "to_the_nearest_spectators_Å": ["H3–H(l) 2.47", "Si10–H(l) 2.91"], "structure_Å": "C1 0.00 0.00 2.59; H2 0.72 0.74 2.21; H3 -1.02 0.34 2.34; H4 0.10 -0.07 3.68; N5 0.25 -1.32 1.96; C6 -0.69 -2.32 2.49; H7 -0.60 -2.38 3.59; H8 -1.72 -2.06 2.21; H9 -0.47 -3.31 2.06; Si10 2.05 -1.88 1.99; H11 3.82 -2.27 0.72; H12 2.69 -0.73 2.72; H13 2.00 -2.99 3.02; Si(s) 0.29 -1.17 -0.04; Co(s) 2.55 -2.23 -0.11; H(l) -0.97 2.79 2.65; H(l) 4.87 -1.75 2.67"}}, "notes": ["Some of the clean face's values are from a cell of another width.", "In RPBE the reactant lies above the free molecule at this structure, so barriers and rates from that state mean little there."], "doubts": ["Some of these results are doubtful; see the notes after them."], "notes_on_the_results": {"doubts": ["On PET-MAD 9 of 56 starts of SiH3N(CH3)2* broke up, so it may split where it reaches the slab, as most of those starts put it in a ready hole in the layer. Its state is only the lowest that stayed whole.", "In rev-vdW-DF2 2 of 5 starts of SiH3N(CH3)2* on the clean face didn't stay as they were. The lowest of those became SiH2N(CH3)2* + H*, 0.10 eV below the given state, which may be short-lived.", "On PET-MAD 37 of 112 starts of SiH3N(CH3)2* on the clean face broke up, so it may split as it lands. Its state is only the lowest that stayed whole."]}, "run_times": ["a search for a fragment's layers with the learned potential PET-MAD (236 atoms): 4,004 s on 16 vCPUs (AMD EPYC).", "anneals by molecular dynamics, and relaxations with a learned potential, and not DFT (182 atoms): 47 s on one shared H100.", "relaxations with a learned potential, and not DFT (182 atoms): 3 s on one shared H100.", "rev-vdW-DF2 relaxation of a slab in our DFT code, 4 runs (182 atoms): 355 to 525 s each on 16 vCPUs (AMD EPYC).", "rev-vdW-DF2 single point on a slab in our DFT code, with a search for lower electronic states, 3 runs (182 to 195 atoms): 168 to 2,221 s each on 16 vCPUs (AMD EPYC, Intel Xeon).", "a search for a fragment's poses with the learned potential PET-MAD (141 atoms): 1,476 s on 16 vCPUs (AMD EPYC).", "a search for a step's saddles with the learned potential PET-MAD, 2 runs (141 to 195 atoms): 1,372 to 1,753 s each on 16 vCPUs (AMD EPYC, Intel Xeon).", "a search for a fragment's poses among spectators with the learned potential PET-MAD (195 atoms): 2,041 s on 16 vCPUs (AMD EPYC).", "rev-vdW-DF2 search for a saddle and its ends in our DFT code, with the learned potential PET-MAD choosing the steps (195 atoms): 6,464 s on 16 vCPUs (Intel Xeon).", "r²SCAN+rVV10 single point on a slab in our DFT code, with a search for lower electronic states, 2 runs (182 to 195 atoms): 259 to 472 s each on 16 vCPUs (AMD EPYC).", "optB88-vdW single point on a slab in our DFT code, with a search for lower electronic states, 2 runs (182 to 195 atoms): 71 to 78 s each on 16 vCPUs (AMD EPYC, Intel Xeon).", "RPBE single point on a slab in our DFT code, with a search for lower electronic states, 2 runs (182 to 195 atoms): 44 to 61 s each on 16 vCPUs (AMD EPYC, Intel Xeon).", "rev-vdW-DF2 force constants of an adsorbate by finite differences in our DFT code, 3 runs (195 atoms): 776 to 1,128 s each on 16 vCPUs (AMD EPYC)."]}